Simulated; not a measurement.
{"formula": "Ba6Ni5O15", "space_group": "R32", "property": "core-level binding energy in X-ray photoemission", "of": {"line": "Ba 3d5/2"}, "method": {"name": "HSE06 without the valence electrons' spin–orbit coupling, with a core electron taken out of one atom in a supercell of 52 atoms, and the valence electrons relaxed (ΔSCF)", "program": "dft", "known_error": "In our tests without moments, this calculation in HSE06 put 15 measured lines of elements past Ti too low by 0.4 to 2.8 eV, and in our runs it put the 3d lines of Ba and Cs about 5 eV below estimates that add r²SCAN's shift to the metal's measured line, so only differences between one element's crystals should be set against measurements."}, "notes": ["The spins were started in the crystal's ferromagnetic order, but without its U.", "Counted from the valence band's top, an energy tells as much of that top as of the atom's charge, and a spectrum that is counted from the Fermi level would lie higher.", "The sites of Ba are numbered as the structure lists them, and a value without a site is the mean over its atoms.", "The energies are the calculation's own, with no measured line to set their scale. In the supercell, the DFT code's search for a lower state of the electrons was off. Satellites, vibrations and surfaces are left out.", "The remaining notes are on the crystal's structure and ground state.", "In our tests on oxides of divalent Mn or Ni, the gap in r²SCAN with a U was mostly too narrow, by up to 1.8 eV.", "r²SCAN+U can choose the wrong magnetic order, or give one to a crystal that really has none."], "caution": "The crystal's structure or ground state is in some doubt; see the notes after the results.", "structure": {"cell": {"a": 9.937, "c": 12.726}, "sites": [["Ba", "9d", 0.6487, 0, 0], ["Ba", "9e", 0.3355, 0, 0.5], ["Ni", "3a", 0, 0, 0], ["Ni", "6c", 0, 0, 0.2099], ["Ni", "6c", 0, 0, 0.4049], ["O", "9e", 0.8564, 0, 0.5], ["O", "18f", 0.0076, 0.1499, 0.6865], ["O", "18f", 0.0141, 0.8596, 0.1239]], "relaxed_in": "r²SCAN+U (U = 2.4 eV on Ni)", "starting_structure": "a calculated one from the Materials Project"}, "values": {"binding_energy_from_the_valence_band_top_eV": 773.39, "binding_energy_from_the_valence_band_top_by_site_eV": {"Ba1": 773.1, "Ba2": 773.67}, "counted_from": "the valence band's top"}, "ground_state": {"method": "r²SCAN+U", "program": "dft", "energy_above_hull_meV_per_atom": 0, "magnetic_order": "ferromagnetic", "kind_of_order_is_decided_in_this_method": false}, "notes_on_the_results": {"notes": ["The same calculation in plain r²SCAN gives a mean of 777.57 eV. Part of that difference is the core's own, and alike in all of the element's crystals.", "The hole leaves the supercell charged. The DFT code adds 0.39 eV for its periodic images, with the electrons' permittivity of 5.3 to 7.5 that it gives in PBEsol+U.", "The remaining notes are on the crystal's structure and ground state.", "The magnetic order is undecided, since the lowest states are too close to rank with confidence. The spins lie 7.1 Å or more apart and hardly couple, so they would be paramagnetic at all but the lowest temperatures."]}, "run_times": {"this_property": ["HSE06 single point (26 atoms, 32 k-points, spin-polarised): 2.2 min on 16 vCPUs (AMD EPYC).", "PBEsol+U DFPT permittivity and Born charges with their ground state (26 atoms, 54 k-points, 96-point k-mesh for the field's response in a reduced basis, spin-polarised): 9.7 min on 16 vCPUs (AMD EPYC).", "pydefect, image-charge correction: 1 s on 4 vCPUs (Intel Xeon).", "HSE06 ΔSCF core-level binding energy from a ground state and a core-hole run, 2 runs (52 atoms, 16 k-points, spin-polarised): 29 to 31 min each on 32 vCPUs (AMD EPYC).", "r²SCAN+U single point (26 atoms, 32 k-points, spin-polarised): 32 s on 4 vCPUs (AMD EPYC).", "r²SCAN single point (26 atoms, 32 k-points, spin-polarised): 31 s on 4 vCPUs (AMD EPYC).", "r²SCAN ΔSCF core-level binding energy from a ground state and a core-hole run, 2 runs (52 atoms, 16 k-points, spin-polarised): 2.5 to 2.7 min each on 16 vCPUs (AMD EPYC).", "Together these used 37 vCPU-hours."]}}